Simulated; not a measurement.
{"formula": "Tl2ZrCl6", "space_group": "Fm-3m", "property": "relaxed structure and formation energy", "method": {"name": "r²SCAN+rVV10", "program": "our DFT code"}, "notes": ["A learned potential took the relaxation's first steps, and DFT finished it. No distortion of lower symmetry was looked for, except any that an order of spins or orbitals brings, so the crystal may be unstable against one.", "The values with spin–orbit coupling rest on a further run, with no atom moved. All the others leave it out. In our tests on six compounds, our DFT code and VASP differed by 0.01 eV per atom on average in the coupling's effect on the formation energy.", "The hull is built from a list of measured and predicted phases of these elements, in the same method. Most of those were relaxed by a learned potential and then loosely by DFT, which in a few left the potential's cell as it was.", "In our tests the cohesive energies of 22 transition metals missed by 0.4 eV per atom on average, and a compound carries its elements' errors in proportion.", "Without spin–orbit coupling, which lowers free atoms of Tl, Pb, Bi and Po, the cohesive energy is too high.", "The gap of a halide in r²SCAN+rVV10 is typically 25 to 35% too narrow, by our tests."], "values": {"formation_energy_eV_per_atom": -1.822, "energy_above_hull_meV_per_atom": 0, "cohesive_energy_eV_per_atom": 3.88, "band_gap_eV": 3.81, "gap_is_direct": false, "least_direct_gap_eV": 3.82, "density_g_per_cm3": 4.85, "volume_Å3_per_atom": 27.11, "magnetic_order": "none", "formation_energy_with_spin_orbit_eV_per_atom": -1.778, "band_gap_with_spin_orbit_eV": 3.79, "least_direct_gap_with_spin_orbit_eV": 3.79, "dimensions_of_bonding": 3, "is_polar": false, "nearest_neighbours_Å": {"Zr–Cl": 2.46, "Tl–Cl": 3.51}, "neighbours": {"Tl": "12 Cl at 3.51 Å [TlCl₁₂ cuboctahedron]", "Zr": "6 Cl at 2.46 Å [ZrCl₆ octahedron]", "Cl": "1 Zr at 2.46 Å and 4 Tl at 3.51 Å"}, "lowest_mixture_of_other_formulas": [{"formula": "ZrCl4", "space_group": "P2/c", "share_of_atoms": 0.556, "formation_energy_eV_per_atom": -2.161, "structure_is_from": "the Materials Project"}, {"formula": "TlCl", "space_group": "Pm-3m", "share_of_atoms": 0.444, "formation_energy_eV_per_atom": -1.214, "structure_is_from": "the Materials Project"}], "energy_above_that_mixture_meV_per_atom": -81}, "measured": ["Measured: density 4.65 g/cm³."], "structure": {"cell": {"a": 9.92}, "sites": [["Tl", "8c", 0.25, 0.25, 0.25], ["Zr", "4a", 0, 0, 0], ["Cl", "24e", 0.2483, 0, 0]], "relaxed_in": "r²SCAN+rVV10", "before_relaxation": {"source": "a calculated one, made by putting other elements into a structure from the Materials Project or the Crystallography Open Database and relaxing it with the learned potential PET-OMat", "space_group": "Fm-3m", "cell": {"a": 10.289}, "sites": [["Tl", "8c", 0.25, 0.25, 0.25], ["Zr", "4a", 0, 0, 0], ["Cl", "24e", 0.241, 0, 0]]}}, "notes_on_the_results": {"notes": ["Through its 12 Cl, Tl shares faces with 6 Tl and 4 Zr, and corners with 12 Tl. Through its 6 Cl, Zr shares faces with 8 Tl.", "The formation energy is relative to hcp Tl, ω-Zr (lower in r²SCAN+rVV10 than its usual form) and Cl₂ molecules.", "Another structure of this formula, one from Alexandria in space group P2_1/c, lies 2 meV per atom below the crystal, which counts as a tie, and has nearly the same volume.", "No moments survive from a start with parallel spins.", "The band gap is indirect, from X to Γ. The least direct gap lies at Γ."], "on_the_method": {"known_error": "On compounds with a large volume per atom in our tests, it missed measured formation enthalpies by 0.06 eV per atom and volumes by 1.7% on average. Its competing phases and elements may have used any of our builds. Put on one zero, their energies agreed within 0.13 meV per atom in nine of ten, but about one magnetic run in fifty ended in another state."}}, "run_times": {"relaxation_and_ground_state": ["The learned potential PET-MAD, first guess at the structure, which DFT may not use (9 atoms): 13 s on 4 vCPUs (AMD EPYC).", "Our DFT code, r²SCAN+rVV10 single point, 2 runs (9 atoms): 8 s (3×3×3 k-mesh) and 16 s (4×4×4 k-mesh, spin-polarised) on 4 vCPUs (Intel Xeon).", "Our DFT code, r²SCAN+rVV10 relaxation (9 atoms, 4×4×4 k-mesh, 6 steps): 20 s on 4 vCPUs (Intel Xeon).", "Our DFT code, r²SCAN+rVV10 relaxation (9 atoms, 6×6×6 k-mesh, 2 steps): 4 s on 16 vCPUs (AMD EPYC).", "Our DFT code, r²SCAN+rVV10 single point with band energies, 2 runs (9 atoms, 4×4×4 k-mesh): 10 s (bands at 20 k-points) and 10 s (bands at 5 k-points) on 4 vCPUs (Intel Xeon).", "Our DFT code, r²SCAN+rVV10+SOC single point with band energies (9 atoms, 3×3×3 k-mesh, bands at 6 k-points): 16 s on 4 vCPUs (Intel Xeon).", "Together these used 7.3 vCPU-minutes."]}}